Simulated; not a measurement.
{"formula": "MgV4AlC2", "space_group": "P-6m2", "property": "electric field gradients and quadrupole couplings", "method": {"name": "r²SCAN", "program": "dft", "known_error": "In our tests on 74 crystals, 83 quadrupole couplings of various elements lay typically 10% from the measured ones, and within 25% four times in five, though small ones can be far off."}, "notes": ["The gradients are for atoms at rest. Vzz is the tensor's principal value of largest size. A coupling is the size of eQVzz/h, for the isotope's tabulated quadrupole moment Q (Stone, IAEA, INDC(NDS)-0833, 2021). A site's number counts its element's sites in the structure's order."], "values": {"sites": {"Mg": {"Vzz_1e21_V_per_m2": -1.32, "asymmetry": 0.0, "isotope": "25Mg", "quadrupole_coupling_size_MHz": 6.35, "highest_NQR_line_MHz": 1.9}, "V1": {"Vzz_1e21_V_per_m2": 1.23, "asymmetry": 0.0, "isotope": "51V", "quadrupole_coupling_size_MHz": 1.55, "highest_NQR_line_MHz": 0.332}, "V2": {"Vzz_1e21_V_per_m2": 2.93, "asymmetry": 0.0, "isotope": "51V", "quadrupole_coupling_size_MHz": 3.69, "highest_NQR_line_MHz": 0.791}, "Al": {"Vzz_1e21_V_per_m2": -3.68, "asymmetry": 0.0, "Vzz_axis": "along c", "isotope": "27Al", "quadrupole_coupling_size_MHz": 13.1, "highest_NQR_line_MHz": 3.92}, "C": {"Vzz_1e21_V_per_m2": 0.18, "asymmetry": 0.0}}}, "structure": {"cell": {"a": 2.918, "c": 13.565}, "sites": [["Mg", "1a", 0, 0, 0], ["V", "2g", 0, 0, 0.3412], ["V", "2h", "1/3", "2/3", 0.1798], ["Al", "1d", "1/3", "2/3", 0.5], ["C", "2i", "2/3", "1/3", 0.2583]], "relaxed_in": "r²SCAN", "starting_structure": "a calculated one from the Open Quantum Materials Database"}, "ground_state": {"method": "r²SCAN", "program": "dft", "energy_above_hull_meV_per_atom": 70, "magnetic_order": "none"}, "notes_on_the_results": {"notes": ["By Löwdin's projections, Al's p orbital along the axis of Vzz holds 1.01 electrons, and the two across it 0.71 each on average. These counts move charge from anions to cations, so they compare only between sites with like neighbours, and to about 0.03 electron. In our tests such counts followed large changes of a gradient, but not always those of about 10%.", "At Mg, V1, V2 and C, a coarser mesh of k-points may change the gradient by up to a quarter, or by 0.04 × 10²¹ V/m² where it is small."]}, "run_times": {"this_property": ["r²SCAN single point with electric field gradients (8 atoms, 4,704 k-points): 15 s on 16 vCPUs (AMD EPYC).", "r²SCAN single point with electric field gradients (8 atoms, 2,420 k-points): 25 s on 4 vCPUs (AMD EPYC).", "r²SCAN single point (8 atoms, 1,156 k-points): 23 s on 4 vCPUs (AMD EPYC).", "Together these used 7.2 vCPU-minutes."]}}